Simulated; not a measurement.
{"formula": "BaIrAl9", "space_group": "P6_3/mmc", "property": "relaxed structure and formation energy", "method": {"name": "r²SCAN", "program": "dft", "known_error": "On alloys and other crystals with few anions or none in our tests, it missed measured formation enthalpies by 0.05 eV per atom and volumes by 1.5% on average. Its competing phases and elements may have used one too. Put on one zero, their energies agreed within 0.13 meV per atom in nine of ten, but about one magnetic run in fifty ended in another state."}, "notes": ["A learned potential took the relaxation's first steps, and DFT finished it. No distortion of lower symmetry was looked for, except any that an order of spins or orbitals brings, so the crystal may be unstable against one.", "The values with spin–orbit coupling rest on a further run, with no atom moved. All the others leave it out.", "The hull is built from a list of measured and predicted phases of these elements, in the same method. Most of those were relaxed by a learned potential and then loosely by DFT, which in a few left the potential's cell as it was.", "In our tests the cohesive energies of 22 transition metals missed by 0.4 eV per atom on average, and a compound carries its elements' errors in proportion.", "The states at the Fermi level are averaged over about 0.1 eV.", "A label such as Al1 counts that element's sites, in the structure's order.", "The formation energy is relative to bcc Ba, fcc Ir and fcc Al.", "Our list of phases has no other structure of this formula, so none was compared."], "structure": {"cell": {"a": 7.577, "c": 8.392}, "sites": [["Ba", "2b", 0, 0, 0.25], ["Ir", "2c", "1/3", "2/3", 0.25], ["Al", "6h", 0.5268, 0.0536, 0.25], ["Al", "12k", 0.2104, 0.4208, 0.0117]], "relaxed_in": "r²SCAN", "before_relaxation": {"source": "a guess, made by putting other elements into another crystal's structure, and relaxing or resizing it with learned potentials", "space_group": "P6_3/mmc", "cell": {"a": 7.533, "c": 8.448}, "sites": [["Ba", "2b", 0, 0, 0.25], ["Ir", "2c", "1/3", "2/3", 0.25], ["Al", "6h", 0.5287, 0.0574, 0.25], ["Al", "12k", 0.2105, 0.421, 0.0133]]}}, "values": {"formation_energy_eV_per_atom": -0.406, "energy_above_hull_meV_per_atom": 0, "cohesive_energy_eV_per_atom": 4.18, "band_gap_eV": 0.0, "states_at_fermi_level_per_eV_per_atom": 0.36, "unenhanced_sommerfeld_coefficient_mJ_per_K2_per_mol_of_atoms": 0.86, "density_g_per_cm3": 4.56, "volume_Å3_per_atom": 18.96, "magnetic_order": "none", "formation_energy_with_spin_orbit_eV_per_atom": -0.403, "band_gap_with_spin_orbit_eV": 0.0, "states_at_fermi_level_with_spin_orbit_per_eV_per_atom": 0.35, "dimensions_of_bonding": 3, "is_polar": false, "nearest_neighbours_Å": {"Ir–Al": 2.54, "Ba–Al": 3.41}, "neighbours": {"Ba": "18 Al (6 at 3.41, 6 at 3.53 and 6 at 3.80 Å)", "Ir": "9 Al (3 at 2.54 and 6 at 2.57 Å) [tricapped trigonal prism]", "Al1": "1 Ir at 2.54 Å, 10 Al (4 at 2.80, 4 at 2.99 and 2 at 3.18 Å) and 2 Ba at 3.80 Å", "Al2": "1 Ir at 2.57 Å, 8 Al at 2.77 to 2.99 Å and 2 Ba at 3.41 and 3.53 Å"}, "lowest_mixture_of_other_formulas": [{"formula": "BaIr2Al9", "space_group": "P6/mmm", "share_of_atoms": 0.545, "formation_energy_eV_per_atom": -0.625, "structure_is_by_analogy": true}, {"formula": "BaAl4", "space_group": "I4/mmm", "share_of_atoms": 0.227, "formation_energy_eV_per_atom": -0.28, "structure_is_from": "the Materials Project"}, {"formula": "Al", "share_of_atoms": 0.227}], "energy_above_that_mixture_meV_per_atom": -1}, "notes_on_the_results": {"notes": ["The relaxed crystal is itself among the listed phases, one built by analogy with a form of CaNiAl₉.", "No moments survive from a start with parallel spins."]}, "run_times": {"relaxation_and_ground_state": ["The learned potential PET-MAD, first guess at the structure, which DFT may not use (22 atoms): 11 s on 4 vCPUs (Intel Xeon).", "r²SCAN single point, 2 runs (22 atoms): 12 s (5×5×5 k-mesh, light settings) and 16 s (3×3×3 k-mesh, spin-polarised) on 4 vCPUs (AMD EPYC).", "r²SCAN single point, 2 runs (22 atoms): 11 s (294 k-points) and 11 s (5×5×5 k-mesh, spin-polarised, light settings) on 16 vCPUs (AMD EPYC).", "r²SCAN relaxation (22 atoms, 5×5×5 k-mesh, 6 steps): 10 s on 16 vCPUs (AMD EPYC).", "r²SCAN single point with band energies (22 atoms, 135 k-points, bands at 72 k-points): 17 s on 16 vCPUs (AMD EPYC).", "r²SCAN single point with density of states (22 atoms, 4×4×4 k-mesh, 8×8×8 k-mesh for the density of states): 12 s on 16 vCPUs (AMD EPYC).", "r²SCAN+SOC single point with density of states (22 atoms, 4×4×4 k-mesh, 8×8×8 k-mesh for the density of states): 27 s on 16 vCPUs (AMD EPYC).", "Together these used 26 vCPU-minutes."]}}